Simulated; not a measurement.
{"formula": "ZnIn2O4", "space_group": "Fd-3m", "property": "doping limits", "method": {"name": "r²SCAN supercells of the charged native defects, at one k-point, corrected for their size, and set against HSE06's band edges", "program": "VASP 6.6.1, with our DFT code for the band edges and the permittivity, and pydefect 0.10.1 for the correction", "known_error": "Where two crystals' limits differed by 0.75 eV or more, the one with the lower value had reached the higher measured carrier density in 26 of 26 p-type pairs, mostly against three oxides, and 36 of 47 n-type ones, and in wide gaps the limits can be too hopeful by 0.7 eV or more."}, "notes": ["The limits are from vacancies of Zn, In and O; interstitial Zn, In and O; the antisites O on Zn, O on In, Zn on O, In on O, In on Zn and Zn on In. Net charges are in brackets, with any spin. With its electrons paired, each is taken at its usual charges, or, if it has none, at growing charges of both signs, up to one that is too great for it, and beyond 4 only as far as its ions' full charges lead. Unpaired electrons are tried where one of those states has a level for them. A listed state needn't be the defect's stable one anywhere in the gap, and at a high charge may include carriers that the host traps beside it. The supercell has 84 atoms, and its images lie 10.9 Å apart. There, at one mean-value k-point, away from Γ, VASP relaxed 66 defect structures with PBEsol, and then, with r²SCAN, each defect's best at each charge that it held. A relaxation stops, often at its first step in the second functional, once it is predicted to gain under 4 meV more in the first or 8 meV in the second, and that gain is counted. One that runs out of steps may have up to 50 meV left. The size correction (after Kumagai and Oba) uses a static permittivity of 10.5.", "A limit is the Fermi level at which the first of these native defects costs nothing, and says nothing of whether a dopant dissolves or is shallow.", "The remaining notes are on the crystal's structure and ground state.", "The gap of an oxide of Zn, Cd, In or tetravalent Sn in r²SCAN is often half the real one."], "caution": "Some of these results are doubtful; see the notes after them.", "structure": {"origin_choice": 2, "cell": {"a": 8.925}, "sites": [["Zn", "8a", 0.125, 0.125, 0.125], ["In", "16d", 0.5, 0.5, 0.5], ["O", "32e", 0.256, 0.256, 0.256]], "relaxed_in": "r²SCAN", "starting_structure": "a calculated one from the Materials Project"}, "values": {"host_band_gap_eV": 2.95, "p_type_limit_above_valence_band_eV": 2.05, "n_type_limit_below_conduction_band_eV": -0.92, "growth_for_these_limits": "the best for each doping"}, "ground_state": {"method": "r²SCAN", "program": "our DFT code", "energy_above_hull_meV_per_atom": 33, "magnetic_order": "none"}, "notes_on_the_results": {"notes": ["Aligned by the mean electrostatic potential, HSE06's valence-band top lies 0.77 eV below r²SCAN's, and its conduction-band bottom 0.25 eV above r²SCAN's, whose gap is 1.93 eV with the supercell's settings. The chemical potentials are bounded by the crystal's competing phases, calculated in our DFT code with r²SCAN at 0 K, and by O₂ at 1000 K and 1 bar, with free energies from CODATA and the NIST-JANAF tables. Any lower form of its own formula is ignored. These energies put the crystal 33 meV per atom above its competing phases of other formulas, so it is taken as level with them, which narrows the chemical potentials' range or fixes them.", "p-type limit: 2.05 eV, counted from the valence-band top into the gap. With the Fermi level there, In on Zn (+) costs nothing. This is with chemical potentials, counted from the elements at 0 K, of −2.17 eV for Zn, −2.98 eV for In and −1.10 eV for O, in equilibrium with O₂ gas at 1000 K and 1 bar, solid In₂O₃ from the Materials Project and solid ZnO from the Materials Project.", "In that growth, with the Fermi level at the valence-band top, the formation energies, in the order in which the donors would pin it, are −2.05 eV for In on Zn (+), −1.86 eV for interstitial Zn (2+), −1.59 eV for the O vacancy (2+), −1.94 eV for interstitial In (3+), −2.49 eV for Zn on O (4+), −2.16 eV for In on O (5+), −1.30 eV for In on O (4+, spin 1/2), −0.85 eV for Zn on O (3+, spin 1/2), −0.80 eV for In on O (3+), 0.82 eV for Zn on O (2+), 0.65 eV for the O vacancy (+, spin 1/2), 4.57 eV for O on Zn (2+), 5.04 eV for O on In (2+, spin 1/2), 4.16 eV for interstitial In (+), 5.00 eV for O on Zn (+, spin 1/2) and 5.53 eV for O on In (+, spin 1). For a lower form of interstitial In (3+) there is only a rough estimate from PBEsol, by which it would pin the Fermi level later. In on Zn (+) has 4 O at 2.06 Å, where Zn had 4 O at 2.02 Å.", "n-type limit: −0.92 eV, counted from the conduction-band bottom into the gap, and so inside the band. Only with the Fermi level there would Zn on In (−) cost nothing. This is with chemical potentials, counted from the elements at 0 K, of −0.19 eV for Zn, 0.00 eV for In and −3.08 eV for O, in equilibrium with elemental In, solid In₂O₃ from the Materials Project and solid ZnO from the Materials Project.", "In that growth, with the Fermi level at the conduction-band bottom, the formation energies, in the order in which the acceptors would pin it, are 0.92 eV for Zn on In (−), 5.10 eV for the In vacancy (3−), 3.88 eV for the Zn vacancy (2−), 12.12 eV for O on In (5−), 11.11 eV for O on In (4−, spin 1/2), 5.95 eV for the In vacancy (2−, spin 1/2), 6.06 eV for interstitial O (2−), 9.81 eV for O on In (3−), 9.09 eV for O on Zn (2−), 9.82 eV for O on In (2−, spin 1/2), 5.69 eV for interstitial O (−, spin 1/2), 6.16 eV for the Zn vacancy (−, spin 1/2), 9.19 eV for O on Zn (−, spin 1/2) and 10.39 eV for O on In (−). Where a defect costs more at a greater charge, by these energies it never takes that charge with the Fermi level in the gap. Zn on In (−) has 6 O at 2.14 Å, where In had 6 O at 2.18 Å.", "HSE06 often falls short in a gap this wide. DD-RSH-CAM, a hybrid whose exact exchange follows the crystal's screening in r²SCAN, puts the band edges 4.2 eV apart, by our DFT code and without spin–orbit coupling. In oxides that is often 0.5 eV or more too wide. With its edges in place of HSE06's, the same defects would give a p-type limit of 3.04 eV and an n-type limit of −0.69 eV. In our tests on four oxides and nitrides, published n-type limits lay within about 0.2 eV of DD-RSH-CAM's, and three p-type ones between the two hybrids'.", "O on Zn (4+), O on Zn (3+) and O on In (3+) are left out, since each doesn't hold that charge here, and takes electrons from the valence band or from distant atoms. Interstitial In (2+), In on O (+), O on Zn (4−), O on Zn (3−), Zn on O (2−), Zn on O (−), In on O (−) and In on Zn (−) are left out, since each doesn't hold that charge here, and gives electrons to the conduction band or to distant atoms. Whether a defect holds a charge was tested only in PBEsol or r²SCAN, so a state that is left out might be held with the Fermi level between r²SCAN's band edge and HSE06's. The n-type limit lies beyond r²SCAN's own band edge, so such a state could pin the Fermi level sooner. A hole or an electron in a wide orbital that is made of a band's own states is taken to move with that band's edge from r²SCAN to HSE06. The formation energies above include that change, which is 0.51 eV for interstitial In (+) and 0.77 eV for the Zn vacancy (−, spin 1/2). Far inside a band, a charge state that wasn't calculated can form first. So may one that the defect doesn't hold at the band's edge. Such a limit can therefore be too hopeful, by up to about 1 eV.", "The remaining notes are on the crystal's structure and ground state.", "Learned potentials relaxed some other structures of this formula and put them higher, and DFT didn't calculate them, so one may still be lower."]}, "run_times": {"this_property": ["Our DFT code, r²SCAN single point (14 atoms, 4×4×4 k-mesh): 4 s on 4 vCPUs (Intel Xeon 6975P-C).", "Our DFT code, HSE06 single point (14 atoms, 4×4×4 k-mesh): 18 s on 16 vCPUs (Intel Xeon).", "Our DFT code, r²SCAN single point with band energies (14 atoms, 5×5×5 k-mesh, bands at 4 k-points): 6 s on 4 vCPUs (Intel Xeon 6975P-C).", "Our DFT code, r²SCAN DFPT Γ-point phonons, permittivity and Born charges with their ground state (14 atoms, 5×5×5 k-mesh, further k-points of its own for the field's response): 2.7 min on 4 vCPUs (AMD EPYC).", "pydefect, finite-size charge corrections, 97 runs: 2 to 4 s each on 4 vCPUs, summing to 4.1 min.", "Our DFT code, r²SCAN DFPT permittivity and Born charges with their ground state (14 atoms, 5×5×5 k-mesh, further k-points of its own for the field's response): 33 s on 4 vCPUs (AMD EPYC 9R45).", "Our DFT code, RPA@r²SCAN dielectric matrix at one q-point with its ground state (14 atoms, 4 k-points, 742 empty bands, 150 eV screening cutoff): 12 s on 16 vCPUs (AMD EPYC).", "Our DFT code, DD-RSH-CAM single point (14 atoms, 4×4×4 k-mesh): 21 s on 16 vCPUs (AMD EPYC).", "Its runs, timed or not, include those on the perfect crystal, and any on an element, but not those behind its hull of competing phases."]}}